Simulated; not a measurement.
{"formula": "Ba4CaMg5", "space_group": "P4/mmm", "property": "optical response and colour of a metal", "method": {"name": "r²SCAN", "program": "dft", "known_error": "In our tests on 21 metals, its reflectance near 633 nm missed the measured one by 4 percentage points in the median, but by 19 to 28 in copper, TiN and AuAl₂, and in an earlier test by 38 in VN."}, "notes": ["The spectrum is that of independent particles, without local fields or spin–orbit coupling. The free electrons' damping isn't calculated, but taken as 0.1 eV. The transitions between bands are smeared by 0.1 eV, and their lifetimes, which would smooth peaks and dips, are left out.", "A reflectance is a flat surface's at normal incidence, and the colour is that of its mirror reflection in daylight. They and ε are means over polarisations. The film is free-standing and has that mean ε, and the sunlight is AM1.5G. The sphere is far smaller than the wavelength, and a value for a range is a mean over photon energy. The dip is the lowest clear local minimum from 390 to 750 nm, and its place is only rough.", "The lowest plasmon is taken as the first energy at which ε₁ rises through zero with an ε₂ under 2, or under 5 if that zero is sharp. The strongest peak of energy loss can lie far higher. Over 8 eV ε₁ often grazes zero, so the plasmon can be many eV wide, and another zero could have counted. Its energy hasn't been tested against measurement."], "values": {"unscreened_plasma_energy_of_free_electrons_eV": 3.58, "least_unscreened_plasma_energy_over_polarisations_eV": 3.28, "polarisation_of_plasmon_and_onset": "across c", "lowest_plasmon_eV": 8.45, "interband_onset_eV": null, "reflectance_percent": {"450 nm": 53, "550 nm": 56, "633 nm": 51, "650 nm": 50}, "permittivity_at_633_nm": {"ε1": -2.6, "ε2": 13}, "dip_in_reflectance": {"wavelength_nm": 700, "reflectance_percent": 49}, "interband_ε2": {"0.5 eV": 58, "0.75 eV": 35, "1 eV": 16, "1.25 eV": 9.8, "1.5 eV": 9.6, "2 eV": 13, "3 eV": 6.4, "5 eV": 2.1}, "plasmonic_quality_−ε1/ε2_at_633_nm": 0.2, "colour_CIELAB": {"L*": 79, "a*": -4, "b*": 1, "C*": 4}, "sunlight_absorbed_by_an_opaque_piece_percent": 39, "daylight_through_a_10_nm_film_percent": 36, "width_of_hyperbolic_range_eV": 0.0, "absorption_of_a_small_sphere_in_water_um2_per_um3": {"400 to 700 nm": 30, "700 to 1350 nm": 10}, "mean_interband_ε2_from_800_to_2500_nm": 23}, "structure": {"cell": {"a": 4.284, "c": 21.646}, "sites": [["Ba", "2g", 0, 0, 0.1881], ["Ba", "2g", 0, 0, 0.3962], ["Ca", "1a", 0, 0, 0], ["Mg", "1d", 0.5, 0.5, 0.5], ["Mg", "2h", 0.5, 0.5, 0.0792], ["Mg", "2h", 0.5, 0.5, 0.2925]], "relaxed_in": "r²SCAN", "starting_structure": "a calculated one from the Alexandria database"}, "ground_state": {"method": "r²SCAN", "program": "dft", "energy_above_hull_meV_per_atom": 32, "magnetic_order": "none"}, "notes_on_the_results": {"notes": ["The free electrons' plasma energy is 3.58 eV (3.7 across c and 3.3 along c). The plasmon is given for light polarised across c, where the crystal conducts best. With the transitions between bands, the lowest plasmon lies at 8.45 eV, where that polarisation's ε₁ rises through zero and ε₂, with the free electrons' part, is 0.29.", "Up to 8 eV, the mean ε₂ of the transitions between bands has local peaks of 13 at 2.0 eV and 0.70 at 7.6 eV. For light polarised across c, the ε₂ of the transitions between bands is already over 1 at 0.3 eV, the lowest energy that is looked at, so no onset is given. A clear window, in which it stays under 1 just above the plasmon, is looked for only where the plasmon lies under 5 eV.", "The absorption of a small sphere of it in water has no strong, clear peak between 0.5 and 5 eV, but rises to 165 μm² per μm³ by 5 eV. The sphere's plasmon needs ε₁ near −3.5 and a small ε₂."]}, "run_times": {"this_property": ["r²SCAN single point with independent-particle optics (10 atoms, 144 k-points, 36-point k-mesh for the optics, 182 bands, k·p interpolation between the k-points): 1.9 min on 4 vCPUs (AMD EPYC)."]}}